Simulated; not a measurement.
{"formula": "Rb2Sc2USe6", "space_group": "C2/m", "property": "magnetic ground state among collinear orders", "method": {"name": "r²SCAN+rVV10", "program": "dft", "known_error": "On compounds of Ce, Yb and the actinides in our tests, it told rightly whether a magnet has a net moment or is an antiferromagnet in 29 of 41, and gave moments to 30 of 43 that have no magnetic order. Its competing phases and elements may have used any of our builds. Put on one zero, their energies agreed within 0.13 meV per atom in nine of ten, but about one magnetic run in fifty ended in another state."}, "notes": ["The moments are spins alone, and a site's is that within a sphere whose radius is about 0.4 of its atom's shortest bond.", "A partly filled 5f shell has several states in r²SCAN, and a calculation can end in one that is up to 0.1 eV per atom above the lowest, with another gap and another ranking of the magnetic orders.", "The moments on uranium are the spins alone, without the orbital moment, which opposes the spin and is usually as large or larger. The real moments on uranium, and their order, may be quite different, or they may vanish.", "r²SCAN puts the filled 5f levels of uranium too high and the empty ones too low, so the real gap may be much wider than r²SCAN's."], "caution": "Some of these results are doubtful; see the notes after them.", "values": {"magnetic_order": "antiferromagnetic", "kind_of_order_is_decided_in_this_method": false, "net_moment_μB_per_formula_unit": 0.0, "site_moments_μB": {"U": [1.98, -1.98]}, "list_of_orders": [{"order": "the ground state's order (spins opposed in 2/3 of the U–U pairs at 6.93 Å and all at 8.36 Å)", "energy_meV_per_magnetic_atom": -0.9}, {"order": "spins opposed in 2/3 of the U–U pairs at 6.93 Å and none at 8.36 Å", "energy_meV_per_magnetic_atom": -0.9}, {"order": "spins opposed in none of the U–U pairs at 6.93 Å and all at 8.36 Å", "energy_meV_per_magnetic_atom": 0.0}, {"order": "parallel spins", "energy_meV_per_magnetic_atom": 0}]}, "structure": {"cell": {"a": 6.948, "b": 12.003, "c": 8.346, "beta": 105.7}, "sites": [["Rb", "4g", 0, 0.1652, 0], ["Sc", "4h", 0, 0.3342, 0.5], ["U", "2c", 0, 0, 0.5], ["Se", "4i", 0.2851, 0, 0.3105], ["Se", "8j", 0.2344, 0.1713, 0.6883]], "relaxed_in": "r²SCAN+rVV10", "starting_structure": "a calculated one from the Alexandria database"}, "ground_state": {"method": "r²SCAN+rVV10", "program": "dft", "energy_above_hull_meV_per_atom": 0}, "notes_on_the_results": {"notes": ["By their coarse meshes of k-points, the list's energies can be several meV off.", "The magnetic order is undecided, since the orders that were compared may have ended in different structures or states. The values are for the one that ends lowest. Spins are opposed in 2/3 of the U–U pairs at 6.94 Å and in all at 8.35 Å. The spins form alternating (1 1 −1) layers, 5.4 Å apart. With its spins parallel, the net moment is 2.00 μB per formula unit, which counts the spin outside the spheres too.", "This is the lowest state found from seven collinear starts. The list's distances and energies, per U, are from rougher runs with fewer k-points, on the structure relaxed from parallel spins. With the two compared states relaxed and with the full k-points, this state lies 35 meV per U below parallel spins. The list leaves out the state without moments, which lies at +1113.", "The spins lie far apart for so large a coupling. So the final difference probably comes from a distortion or a state that only one of the orders reached.", "Its bands and formation energy have no values with spin–orbit coupling, since the further runs for that didn't find the crystal's gap again, even without the coupling.", "The sizes of their spin moments in μB with the coupling, and in brackets without it, are: U 1.84 (1.97)."]}}